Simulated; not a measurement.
{"material": "amorphous Al₀.₈La₀.₂O₁.₅ on 4H-SiC", "family": "amorphous insulators on GaN and silicon carbide", "design": {"channel": "4H-SiC", "host": "Al", "guest": "La", "share": 0.2, "nitrogen": 0}, "what": "one periodic stack of amorphous Al₀.₈La₀.₂O₁.₅ and 4H-SiC(0001), with two interfaces", "formula": "Al35La9C120H24O78Si120", "method": "Quenched from the melt with the learned potential PET-MAD, and partly relaxed in r²SCAN with the channel's inner planes held. The barriers use this stack's line-up, HSE06 edges for the channel, and dielectric-dependent PBE0 edges for the vibrating glass. The channel is two mirrored halves, whose backs are capped with hydrogen and face each other across a gap.", "check_against_measurements": {"summary": "Barriers for holes were compared with 18 photoemission values from three groups, mostly of simple oxides on GaN. A change of insulator within one group's values was 0.63 eV off, against 1.03 eV for predicting no change, but among the metal oxides alone it was hardly better than predicting no change. Barriers for electrons failed the same check (1.6 eV off, no better than no change), and oxynitrides, the interface's own dipole and the other properties are unchecked.", "properties": {"barrier for holes": {"bar": "missed, with an error in a change of 0.63 eV, where 0.5 was allowed and predicting no change gives 1.03", "least_change_taken_as_resolved": "0.65 eV"}}, "failed": {"barrier for electrons": "an error in a change of 1.63 eV, against a bar of 0.50 and 1.60 for predicting no change"}}, "known_limit": "Against 12 measured cases on GaN and SiC, ten of this method's conduction edges were within about 0.8 eV, as often high as low. MgO's was about 3 eV too low, and that of an oxide of Al and Ti 1.5 eV too high. So a change in the barrier for electrons between insulators was no better than predicting none.", "caveats": ["By our own rule, a cell is partly crystallised if its cations' strongest Bragg peak is over half a perfect crystal's. Glassy ones have 0.15 to 0.4 of it, and some lie between.", "The hybrid's gaps of these glasses can miss those of real films by about 2 eV either way. Silica's is 9.9 eV against a measured 8.9 (Afanas'ev and Stesmans, 2000), and MgO's barriers on GaN are 2.3 eV for holes and 0.1 for electrons, against a measured 1.2 and 2.8 (Supardan and colleagues, 2019)."], "against_photoemission": "This very pair wasn't compared. In the check's Al₂O₃ on 4H-SiC, the insulator's conduction edge over the channel's valence edge is 0.82 eV below one group's measured value, and the barrier for holes is 0.71 eV above one group's measured value. This design may miss by another amount.", "quench_ps": 13.8, "partly_crystallised": false, "strongest_bragg_peak_of_the_cations": 0.211, "barriers_ev": {"electrons": 0.755, "holes": 2.833}, "r2scan_gap_at_one_k_point_ev": 2.924, "largest_force_left_ev_angstrom": 0.051, "structure_from_learned_potential": {"lattice_angstrom": [[9.228, 5.328, 0.0], [-9.228, 5.328, 0.0], [0.0, 0.0, 45.886]], "sites_fractional": [["Si", 0.9982, 0.5022, 0.5979], ["Si", 0.164, 0.8344, 0.5956], ["Si", 0.997, 0.0024, 0.5975], ["Si", 0.1642, 0.3357, 0.5991], ["Si", 0.3332, 0.6687, 0.5976], ["Si", 0.3237, 0.162, 0.5988], ["Si", 0.4971, 0.5048, 0.5956], ["Si", 0.6703, 0.8385, 0.594], ["Si", 0.496, 0.0015, 0.5968], ["Si", 0.6664, 0.3284, 0.5976], ["Si", 0.8297, 0.6622, 0.5978], ["Si", 0.8297, 0.1669, 0.5971], ["C", 0.1664, 0.6674, 0.5838], ["C", 0.3301, 0.0009, 0.583], ["C", 0.1631, 0.1684, 0.584], ["C", 0.3298, 0.501, 0.5833], ["C", 0.4991, 0.8344, 0.5834], ["C", 0.4972, 0.3327, 0.5861], ["C", 0.667, 0.668, 0.5829], ["C", 0.8346, 0.0044, 0.5827], ["C", 0.6648, 0.1654, 0.5827], ["C", 0.8303, 0.4973, 0.5836], ["C", 0.9948, 0.833, 0.5836], ["C", 0.997, 0.3344, 0.5847], ["Si", 0.1668, 0.6665, 0.5425], ["Si", 0.3327, 0.0004, 0.5422], ["Si", 0.1661, 0.167, 0.5428], ["Si", 0.3322, 0.4999, 0.5423], ["Si", 0.4993, 0.8333, 0.5422], ["Si", 0.4992, 0.3328, 0.5431], ["Si", 0.6671, 0.6667, 0.5419], ["Si", 0.8341, 0.0013, 0.5418], ["Si", 0.6667, 0.1668, 0.5421], ["Si", 0.8329, 0.4993, 0.5425], ["Si", 0.9989, 0.8333, 0.5425], ["Si", 0.9994, 0.3335, 0.5429], ["C", 0.1667, 0.5, 0.5288], ["C", 0.3333, 0.8333, 0.5288], ["C", 0.1667, 1.0, 0.5288], ["C", 0.3333, 0.3333, 0.5288], ["C", 0.5, 0.6667, 0.5288], ["C", 0.5, 0.1667, 0.5288], ["C", 0.6667, 0.5, 0.5288], ["C", 0.8333, 0.8333, 0.5288], ["C", 0.6667, 1.0, 0.5288], ["C", 0.8333, 0.3333, 0.5288], ["C", 0.0, 0.6667, 0.5288], ["C", 0.0, 0.1667, 0.5288], ["Si", 0.1667, 0.5, 0.4875], ["Si", 0.3333, 0.8333, 0.4875], ["Si", 0.1667, 1.0, 0.4875], ["Si", 0.3333, 0.3333, 0.4875], ["Si", 0.5, 0.6667, 0.4875], ["Si", 0.5, 0.1667, 0.4875], ["Si", 0.6667, 0.5, 0.4875], ["Si", 0.8333, 0.8333, 0.4875], ["Si", 0.6667, 1.0, 0.4875], ["Si", 0.8333, 0.3333, 0.4875], ["Si", 0.0, 0.6667, 0.4875], ["Si", 0.0, 0.1667, 0.4875], ["C", 0.1667, 0.6667, 0.4737], ["C", 0.3333, 0.0, 0.4737], ["C", 0.1667, 0.1667, 0.4737], ["C", 0.3333, 0.5, 0.4737], ["C", 0.5, 0.8333, 0.4737], ["C", 0.5, 0.3333, 0.4737], ["C", 0.6667, 0.6667, 0.4737], ["C", 0.8333, 0.0, 0.4737], ["C", 0.6667, 0.1667, 0.4737], ["C", 0.8333, 0.5, 0.4737], ["C", 0.0, 0.8333, 0.4737], ["C", 0.0, 0.3333, 0.4737], ["Si", 0.1667, 0.6667, 0.4326], ["Si", 0.3333, 0.0, 0.4326], ["Si", 0.1667, 0.1667, 0.4326], ["Si", 0.3333, 0.5, 0.4326], ["Si", 0.5, 0.8333, 0.4326], ["Si", 0.5, 0.3333, 0.4326], ["Si", 0.6667, 0.6667, 0.4326], ["Si", 0.8333, 0.0, 0.4326], ["Si", 0.6667, 0.1667, 0.4326], ["Si", 0.8333, 0.5, 0.4326], ["Si", 0.0, 0.8333, 0.4326], ["Si", 0.0, 0.3333, 0.4326], ["C", 1.0, 0.5, 0.419], ["C", 0.1667, 0.8333, 0.419], ["C", 0.0, 0.0, 0.419], ["C", 0.1667, 0.3333, 0.419], ["C", 0.3333, 0.6667, 0.419], ["C", 0.3333, 0.1667, 0.419], ["C", 0.5, 0.5, 0.419], ["C", 0.6667, 0.8333, 0.419], ["C", 0.5, 1.0, 0.419], ["C", 0.6667, 0.3333, 0.419], ["C", 0.8333, 0.6667, 0.419], ["C", 0.8333, 0.1667, 0.419], ["Si", 1.0, 0.5, 0.3777], ["Si", 0.1667, 0.8333, 0.3777], ["Si", 0.0, 0.0, 0.3777], ["Si", 0.1667, 0.3333, 0.3777], ["Si", 0.3333, 0.6667, 0.3777], ["Si", 0.3333, 0.1667, 0.3777], ["Si", 0.5, 0.5, 0.3777], ["Si", 0.6667, 0.8333, 0.3777], ["Si", 0.5, 1.0, 0.3777], ["Si", 0.6667, 0.3333, 0.3777], ["Si", 0.8333, 0.6667, 0.3777], ["Si", 0.8333, 0.1667, 0.3777], ["C", 0.1667, 0.6667, 0.364], ["C", 0.3333, 0.0, 0.364], ["C", 0.1667, 0.1667, 0.364], ["C", 0.3333, 0.5, 0.364], ["C", 0.5, 0.8333, 0.364], ["C", 0.5, 0.3333, 0.364], ["C", 0.6667, 0.6667, 0.364], ["C", 0.8333, 0.0, 0.364], ["C", 0.6667, 0.1667, 0.364], ["C", 0.8333, 0.5, 0.364], ["C", 0.0, 0.8333, 0.364], ["C", 0.0, 0.3333, 0.364], ["H", 0.1667, 0.6667, 0.3407], ["H", 0.3333, 0.0, 0.3407], ["H", 0.1667, 0.1667, 0.3407], ["H", 0.3333, 0.5, 0.3407], ["H", 0.5, 0.8333, 0.3407], ["H", 0.5, 0.3333, 0.3407], ["H", 0.6667, 0.6667, 0.3407], ["H", 0.8333, 0.0, 0.3407], ["H", 0.6667, 0.1667, 0.3407], ["H", 0.8333, 0.5, 0.3407], ["H", 0.0, 0.8333, 0.3407], ["H", 0.0, 0.3333, 0.3407], ["Si", 0.0009, 0.4969, 0.0001], ["Si", 0.1693, 0.8323, 0.0012], ["Si", 0.9986, 0.9978, 0.9996], ["Si", 0.1641, 0.3343, 0.9976], ["Si", 0.336, 0.6648, 0.9983], ["Si", 0.3351, 0.169, 0.9988], ["Si", 0.5039, 0.4998, 0.9986], ["Si", 0.6703, 0.8371, 0.9979], ["Si", 0.5023, 0.0034, 0.0012], ["Si", 0.6678, 0.3314, 0.0021], ["Si", 0.835, 0.6634, 0.0019], ["Si", 0.8316, 0.1641, 0.0018], ["C", 0.1682, 0.6639, 0.013], ["C", 0.334, 0.001, 0.0137], ["C", 0.1658, 0.1674, 0.0119], ["C", 0.3338, 0.4976, 0.0122], ["C", 0.5012, 0.8333, 0.0126], ["C", 0.5016, 0.3333, 0.0137], ["C", 0.6691, 0.6686, 0.0127], ["C", 0.8348, 0.9999, 0.0138], ["C", 0.6679, 0.1661, 0.0152], ["C", 0.8354, 0.4984, 0.0146], ["C", 0.0014, 0.8329, 0.0142], ["C", 0.9996, 0.3318, 0.0137], ["Si", 0.1671, 0.6659, 0.0546], ["Si", 0.3334, 0.0004, 0.0549], ["Si", 0.1665, 0.1673, 0.054], ["Si", 0.3332, 0.4993, 0.054], ["Si", 0.5001, 0.8328, 0.0543], ["Si", 0.4998, 0.3334, 0.0548], ["Si", 0.6667, 0.6672, 0.0544], ["Si", 0.8335, 0.9997, 0.0549], ["Si", 0.6668, 0.1664, 0.0558], ["Si", 0.8339, 0.4998, 0.0555], ["Si", 0.0002, 0.8336, 0.0552], ["Si", 0.0004, 0.3332, 0.0549], ["C", 0.1667, 0.5, 0.0685], ["C", 0.3333, 0.8333, 0.0685], ["C", 0.1667, 1.0, 0.0685], ["C", 0.3333, 0.3333, 0.0685], ["C", 0.5, 0.6667, 0.0685], ["C", 0.5, 0.1667, 0.0685], ["C", 0.6667, 0.5, 0.0685], ["C", 0.8333, 0.8333, 0.0685], ["C", 0.6667, 1.0, 0.0685], ["C", 0.8333, 0.3333, 0.0685], ["C", 0.0, 0.6667, 0.0685], ["C", 0.0, 0.1667, 0.0685], ["Si", 0.1667, 0.5, 0.1097], ["Si", 0.3333, 0.8333, 0.1097], ["Si", 0.1667, 1.0, 0.1097], ["Si", 0.3333, 0.3333, 0.1097], ["Si", 0.5, 0.6667, 0.1097], ["Si", 0.5, 0.1667, 0.1097], ["Si", 0.6667, 0.5, 0.1097], ["Si", 0.8333, 0.8333, 0.1097], ["Si", 0.6667, 1.0, 0.1097], ["Si", 0.8333, 0.3333, 0.1097], ["Si", 0.0, 0.6667, 0.1097], ["Si", 0.0, 0.1667, 0.1097], ["C", 0.1667, 0.6667, 0.1235], ["C", 0.3333, 0.0, 0.1235], ["C", 0.1667, 0.1667, 0.1235], ["C", 0.3333, 0.5, 0.1235], ["C", 0.5, 0.8333, 0.1235], ["C", 0.5, 0.3333, 0.1235], ["C", 0.6667, 0.6667, 0.1235], ["C", 0.8333, 0.0, 0.1235], ["C", 0.6667, 0.1667, 0.1235], ["C", 0.8333, 0.5, 0.1235], ["C", 0.0, 0.8333, 0.1235], ["C", 0.0, 0.3333, 0.1235], ["Si", 0.1667, 0.6667, 0.1646], ["Si", 0.3333, 0.0, 0.1646], ["Si", 0.1667, 0.1667, 0.1646], ["Si", 0.3333, 0.5, 0.1646], ["Si", 0.5, 0.8333, 0.1646], ["Si", 0.5, 0.3333, 0.1646], ["Si", 0.6667, 0.6667, 0.1646], ["Si", 0.8333, 0.0, 0.1646], ["Si", 0.6667, 0.1667, 0.1646], ["Si", 0.8333, 0.5, 0.1646], ["Si", 0.0, 0.8333, 0.1646], ["Si", 0.0, 0.3333, 0.1646], ["C", 1.0, 0.5, 0.1782], ["C", 0.1667, 0.8333, 0.1782], ["C", 0.0, 0.0, 0.1782], ["C", 0.1667, 0.3333, 0.1782], ["C", 0.3333, 0.6667, 0.1782], ["C", 0.3333, 0.1667, 0.1782], ["C", 0.5, 0.5, 0.1782], ["C", 0.6667, 0.8333, 0.1782], ["C", 0.5, 1.0, 0.1782], ["C", 0.6667, 0.3333, 0.1782], ["C", 0.8333, 0.6667, 0.1782], ["C", 0.8333, 0.1667, 0.1782], ["Si", 1.0, 0.5, 0.2195], ["Si", 0.1667, 0.8333, 0.2195], ["Si", 0.0, 0.0, 0.2195], ["Si", 0.1667, 0.3333, 0.2195], ["Si", 0.3333, 0.6667, 0.2195], ["Si", 0.3333, 0.1667, 0.2195], ["Si", 0.5, 0.5, 0.2195], ["Si", 0.6667, 0.8333, 0.2195], ["Si", 0.5, 1.0, 0.2195], ["Si", 0.6667, 0.3333, 0.2195], ["Si", 0.8333, 0.6667, 0.2195], ["Si", 0.8333, 0.1667, 0.2195], ["C", 0.1667, 0.6667, 0.2332], ["C", 0.3333, 0.0, 0.2332], ["C", 0.1667, 0.1667, 0.2332], ["C", 0.3333, 0.5, 0.2332], ["C", 0.5, 0.8333, 0.2332], ["C", 0.5, 0.3333, 0.2332], ["C", 0.6667, 0.6667, 0.2332], ["C", 0.8333, 0.0, 0.2332], ["C", 0.6667, 0.1667, 0.2332], ["C", 0.8333, 0.5, 0.2332], ["C", 0.0, 0.8333, 0.2332], ["C", 0.0, 0.3333, 0.2332], ["H", 0.1667, 0.6667, 0.2566], ["H", 0.3333, 0.0, 0.2566], ["H", 0.1667, 0.1667, 0.2566], ["H", 0.3333, 0.5, 0.2566], ["H", 0.5, 0.8333, 0.2566], ["H", 0.5, 0.3333, 0.2566], ["H", 0.6667, 0.6667, 0.2566], ["H", 0.8333, 0.0, 0.2566], ["H", 0.6667, 0.1667, 0.2566], ["H", 0.8333, 0.5, 0.2566], ["H", 0.0, 0.8333, 0.2566], ["H", 0.0, 0.3333, 0.2566], ["O", 0.7107, 0.5851, 0.7966], ["O", 0.593, 0.2118, 0.6882], ["O", 0.3909, 0.2822, 0.6987], ["Al", 0.4195, 0.8979, 0.7461], ["Al", 0.6991, 0.3429, 0.8998], ["Al", 0.7922, 0.9794, 0.9339], ["O", 0.6956, 0.3468, 0.7488], ["O", 0.6501, 0.0012, 0.6743], ["Al", 0.9275, 0.1702, 0.7089], ["O", 0.004, 0.5234, 0.6333], ["O", 0.3965, 0.1726, 0.7892], ["O", 0.4069, 0.7068, 0.8995], ["Al", 0.5299, 0.8551, 0.6962], ["Al", 0.7791, 0.4759, 0.7805], ["O", 0.6854, 0.3147, 0.8023], ["O", 0.3368, 0.6634, 0.9627], ["O", 0.883, 0.0097, 0.6894], ["Al", 0.0623, 0.3525, 0.8335], ["La", 0.6121, 0.8437, 0.8737], ["O", 0.8605, 0.7091, 0.8618], ["O", 0.4495, 0.6509, 0.7757], ["O", 0.9815, 0.7835, 0.915], ["O", 0.0724, 0.8323, 0.7303], ["O", 0.2859, 0.2634, 0.9075], ["Al", 0.3272, 0.2874, 0.7831], ["O", 0.2649, 0.9987, 0.6833], ["O", 0.9834, 0.4767, 0.9634], ["Al", 0.9725, 0.2954, 0.9429], ["Al", 0.6407, 0.1385, 0.6537], ["Al", 0.1744, 0.8216, 0.6999], ["O", 0.5055, 0.5365, 0.6313], ["O", 0.9871, 0.004, 0.6339], ["O", 0.7664, 0.5136, 0.6973], ["La", 0.3931, 0.514, 0.9255], ["O", 0.141, 0.3415, 0.9618], ["O", 0.8228, 0.1615, 0.9648], ["Al", 0.5199, 0.697, 0.6459], ["Al", 0.9981, 0.6767, 0.6516], ["Al", 0.7896, 0.69, 0.8991], ["O", 0.8109, 0.147, 0.6336], ["O", 0.8749, 0.1275, 0.7467], ["O", 0.9827, 0.9704, 0.9637], ["Al", 0.1375, 0.581, 0.7764], ["La", 0.1437, 0.4721, 0.6731], ["Al", 0.3731, 0.572, 0.8095], ["O", 0.34, 0.1792, 0.964], ["O", 0.572, 0.7255, 0.6818], ["O", 0.6675, 0.3059, 0.6335], ["O", 0.8581, 0.6547, 0.9655], ["O", 0.0913, 0.6519, 0.6822], ["O", 0.9246, 0.3914, 0.8415], ["O", 0.745, 0.9119, 0.788], ["O", 0.2649, 0.7698, 0.7677], ["Al", 0.1073, 0.1824, 0.8911], ["La", 0.1622, 0.941, 0.7746], ["O", 0.1208, 0.3002, 0.8632], ["O", 0.5943, 0.5934, 0.8861], ["Al", 0.6464, 0.7113, 0.7874], ["O", 0.115, 0.2684, 0.7075], ["O", 0.3561, 0.8332, 0.7079], ["O", 0.7676, 0.5192, 0.914], ["O", 0.1483, 0.1681, 0.7707], ["La", 0.3689, 0.8482, 0.9304], ["Al", 0.364, 0.1745, 0.927], ["O", 0.6804, 0.8436, 0.6305], ["Al", 0.8311, 0.4846, 0.9476], ["La", 0.8433, 0.7699, 0.7096], ["Al", 0.5548, 0.1919, 0.772], ["Al", 0.032, 0.2414, 0.7694], ["O", 0.9702, 0.5745, 0.7835], ["O", 0.27, 0.9953, 0.9164], ["O", 0.164, 0.3504, 0.634], ["O", 0.0071, 0.8278, 0.673], ["O", 0.3536, 0.6757, 0.6338], ["O", 0.5158, 0.0295, 0.9659], ["Al", 0.0053, 0.8266, 0.9514], ["Al", 0.1323, 0.8958, 0.8928], ["O", 0.9684, 0.157, 0.9182], ["La", 0.5792, 0.4229, 0.665], ["O", 0.514, 0.5028, 0.9636], ["O", 0.1484, 0.8337, 0.6312], ["O", 0.0468, 0.868, 0.8182], ["O", 0.6662, 0.3293, 0.8629], ["Al", 0.1483, 0.9841, 0.6525], ["O", 0.1601, 0.8286, 0.9654], ["O", 0.691, 0.0863, 0.8355], ["O", 0.6845, 0.8578, 0.9631], ["O", 0.8351, 0.9463, 0.844], ["O", 0.4125, 0.0678, 0.7392], ["O", 0.1919, 0.5391, 0.8148], ["O", 0.5461, 0.6823, 0.826], ["O", 0.5456, 0.2133, 0.9186], ["Al", 0.751, 0.3503, 0.7108], ["O", 0.3551, 0.3998, 0.8131], ["O", 0.1122, 0.4231, 0.7607], ["O", 0.6638, 0.6816, 0.7475], ["O", 0.18, 0.7905, 0.8723], ["O", 0.8786, 0.3012, 0.6991], ["Al", 0.7386, 0.2672, 0.8356], ["O", 0.6869, 0.3314, 0.9663], ["Al", 0.6581, 0.1603, 0.9424], ["Al", 0.808, 0.0424, 0.818], ["Al", 0.8114, 0.9975, 0.6539], ["La", 0.0304, 0.6499, 0.8393], ["O", 0.359, 0.5315, 0.7114], ["Al", 0.4101, 0.1297, 0.7033], ["La", 0.5815, 0.4838, 0.8431], ["O", 0.8282, 0.6423, 0.6334], ["O", 0.5791, 0.881, 0.7333], ["O", 0.5739, 0.0358, 0.7728], ["O", 0.6528, 0.0162, 0.9188], ["O", 0.498, 0.0135, 0.6316], ["O", 0.0808, 0.0124, 0.8751], ["Al", 0.7022, 0.9939, 0.7593], ["Al", 0.293, 0.3452, 0.7182], ["O", 0.964, 0.2092, 0.8061], ["Al", 0.473, 0.5823, 0.7424], ["Al", 0.9592, 0.893, 0.848], ["O", 0.7771, 0.848, 0.9081], ["O", 0.3965, 0.3923, 0.7516], ["O", 0.8262, 0.3203, 0.9225], ["O", 0.2954, 0.141, 0.6338]]}, "structure_after_r2scan": {"lattice_angstrom": [[9.228, 5.328, 0.0], [-9.228, 5.328, 0.0], [0.0, 0.0, 45.886]], "sites_fractional": [["Si", 0.9992, 0.5023, 0.598], ["Si", 0.165, 0.8344, 0.5956], ["Si", 0.998, 0.002, 0.5975], ["Si", 0.1649, 0.3357, 0.5991], ["Si", 0.334, 0.6686, 0.5977], ["Si", 0.3246, 0.1622, 0.5988], ["Si", 0.4981, 0.505, 0.5958], ["Si", 0.6709, 0.8382, 0.5942], ["Si", 0.4967, 0.0015, 0.5969], ["Si", 0.6679, 0.3284, 0.5974], ["Si", 0.8311, 0.6627, 0.5978], ["Si", 0.8308, 0.1669, 0.5969], ["C", 0.1674, 0.6676, 0.5839], ["C", 0.3309, 0.0008, 0.5831], ["C", 0.1639, 0.1685, 0.584], ["C", 0.3307, 0.5009, 0.5834], ["C", 0.5, 0.8347, 0.5835], ["C", 0.4983, 0.3331, 0.5863], ["C", 0.6679, 0.6681, 0.583], ["C", 0.8352, 0.004, 0.5828], ["C", 0.6656, 0.1651, 0.5827], ["C", 0.8313, 0.4977, 0.5836], ["C", 0.9962, 0.8331, 0.5836], ["C", 0.9978, 0.3344, 0.5847], ["Si", 0.1671, 0.6665, 0.5425], ["Si", 0.3327, 0.0002, 0.5423], ["Si", 0.1661, 0.1669, 0.5429], ["Si", 0.3323, 0.4999, 0.5425], ["Si", 0.4994, 0.8333, 0.5423], ["Si", 0.4993, 0.3328, 0.5432], ["Si", 0.6674, 0.6667, 0.542], ["Si", 0.8343, 0.0012, 0.5419], ["Si", 0.6669, 0.1666, 0.5421], ["Si", 0.833, 0.4992, 0.5425], ["Si", 0.9989, 0.8333, 0.5425], ["Si", 0.9994, 0.3335, 0.543], ["C", 0.1667, 0.5, 0.5288], ["C", 0.3333, 0.8333, 0.5288], ["C", 0.1667, 1.0, 0.5288], ["C", 0.3333, 0.3333, 0.5288], ["C", 0.5, 0.6667, 0.5288], ["C", 0.5, 0.1667, 0.5288], ["C", 0.6667, 0.5, 0.5288], ["C", 0.8333, 0.8333, 0.5288], ["C", 0.6667, 1.0, 0.5288], ["C", 0.8333, 0.3333, 0.5288], ["C", 0.0, 0.6667, 0.5288], ["C", 0.0, 0.1667, 0.5288], ["Si", 0.1667, 0.5, 0.4875], ["Si", 0.3333, 0.8333, 0.4875], ["Si", 0.1667, 1.0, 0.4875], ["Si", 0.3333, 0.3333, 0.4875], ["Si", 0.5, 0.6667, 0.4875], ["Si", 0.5, 0.1667, 0.4875], ["Si", 0.6667, 0.5, 0.4875], ["Si", 0.8333, 0.8333, 0.4875], ["Si", 0.6667, 1.0, 0.4875], ["Si", 0.8333, 0.3333, 0.4875], ["Si", 0.0, 0.6667, 0.4875], ["Si", 0.0, 0.1667, 0.4875], ["C", 0.1667, 0.6667, 0.4737], ["C", 0.3333, 0.0, 0.4737], ["C", 0.1667, 0.1667, 0.4737], ["C", 0.3333, 0.5, 0.4737], ["C", 0.5, 0.8333, 0.4737], ["C", 0.5, 0.3333, 0.4737], ["C", 0.6667, 0.6667, 0.4737], ["C", 0.8333, 0.0, 0.4737], ["C", 0.6667, 0.1667, 0.4737], ["C", 0.8333, 0.5, 0.4737], ["C", 0.0, 0.8333, 0.4737], ["C", 0.0, 0.3333, 0.4737], ["Si", 0.1667, 0.6667, 0.4326], ["Si", 0.3333, 0.0, 0.4326], ["Si", 0.1667, 0.1667, 0.4326], ["Si", 0.3333, 0.5, 0.4326], ["Si", 0.5, 0.8333, 0.4326], ["Si", 0.5, 0.3333, 0.4326], ["Si", 0.6667, 0.6667, 0.4326], ["Si", 0.8333, 0.0, 0.4326], ["Si", 0.6667, 0.1667, 0.4326], ["Si", 0.8333, 0.5, 0.4326], ["Si", 0.0, 0.8333, 0.4326], ["Si", 0.0, 0.3333, 0.4326], ["C", 1.0, 0.5, 0.419], ["C", 0.1667, 0.8333, 0.419], ["C", 0.0, 0.0, 0.419], ["C", 0.1667, 0.3333, 0.419], ["C", 0.3333, 0.6667, 0.419], ["C", 0.3333, 0.1667, 0.419], ["C", 0.5, 0.5, 0.419], ["C", 0.6667, 0.8333, 0.419], ["C", 0.5, 1.0, 0.419], ["C", 0.6667, 0.3333, 0.419], ["C", 0.8333, 0.6667, 0.419], ["C", 0.8333, 0.1667, 0.419], ["Si", 1.0, 0.5, 0.3777], ["Si", 0.1667, 0.8333, 0.3777], ["Si", 0.0, 0.0, 0.3777], ["Si", 0.1667, 0.3333, 0.3777], ["Si", 0.3333, 0.6667, 0.3777], ["Si", 0.3333, 0.1667, 0.3777], ["Si", 0.5, 0.5, 0.3777], ["Si", 0.6667, 0.8333, 0.3777], ["Si", 0.5, 1.0, 0.3777], ["Si", 0.6667, 0.3333, 0.3777], ["Si", 0.8333, 0.6667, 0.3777], ["Si", 0.8333, 0.1667, 0.3777], ["C", 0.1667, 0.6667, 0.364], ["C", 0.3333, 0.0, 0.364], ["C", 0.1667, 0.1667, 0.364], ["C", 0.3333, 0.5, 0.364], ["C", 0.5, 0.8333, 0.364], ["C", 0.5, 0.3333, 0.364], ["C", 0.6667, 0.6667, 0.364], ["C", 0.8333, 0.0, 0.364], ["C", 0.6667, 0.1667, 0.364], ["C", 0.8333, 0.5, 0.364], ["C", 0.0, 0.8333, 0.364], ["C", 0.0, 0.3333, 0.364], ["H", 0.1667, 0.6667, 0.3407], ["H", 0.3333, 0.0, 0.3407], ["H", 0.1667, 0.1667, 0.3407], ["H", 0.3333, 0.5, 0.3407], ["H", 0.5, 0.8333, 0.3407], ["H", 0.5, 0.3333, 0.3407], ["H", 0.6667, 0.6667, 0.3407], ["H", 0.8333, 0.0, 0.3407], ["H", 0.6667, 0.1667, 0.3407], ["H", 0.8333, 0.5, 0.3407], ["H", 0.0, 0.8333, 0.3407], ["H", 0.0, 0.3333, 0.3407], ["Si", 0.0007, 0.4967, 0.0002], ["Si", 0.1689, 0.8316, 0.0012], ["Si", 0.9981, 0.997, 0.9998], ["Si", 0.1638, 0.3336, 0.9977], ["Si", 0.3357, 0.6644, 0.9985], ["Si", 0.3349, 0.1683, 0.9989], ["Si", 0.5035, 0.4991, 0.999], ["Si", 0.67, 0.8363, 0.9983], ["Si", 0.502, 0.0026, 0.0012], ["Si", 0.6672, 0.3305, 0.0021], ["Si", 0.834, 0.6625, 0.002], ["Si", 0.8314, 0.1633, 0.002], ["C", 0.168, 0.6636, 0.0131], ["C", 0.3337, 0.0004, 0.0137], ["C", 0.1657, 0.1666, 0.0119], ["C", 0.3336, 0.4972, 0.0123], ["C", 0.501, 0.8329, 0.0127], ["C", 0.5013, 0.3325, 0.0138], ["C", 0.6687, 0.668, 0.0129], ["C", 0.8347, 0.9995, 0.014], ["C", 0.6676, 0.1654, 0.0152], ["C", 0.8348, 0.4977, 0.0147], ["C", 0.0009, 0.832, 0.0142], ["C", 0.9992, 0.3313, 0.0137], ["Si", 0.167, 0.6658, 0.0546], ["Si", 0.3333, 0.0002, 0.0548], ["Si", 0.1664, 0.167, 0.054], ["Si", 0.3331, 0.4991, 0.054], ["Si", 0.5001, 0.8328, 0.0543], ["Si", 0.4999, 0.3332, 0.0547], ["Si", 0.6667, 0.6671, 0.0544], ["Si", 0.8335, 0.9997, 0.0549], ["Si", 0.6667, 0.1662, 0.0557], ["Si", 0.8337, 0.4995, 0.0554], ["Si", 0.0001, 0.8334, 0.0552], ["Si", 0.0002, 0.3331, 0.0549], ["C", 0.1667, 0.5, 0.0685], ["C", 0.3333, 0.8333, 0.0685], ["C", 0.1667, 1.0, 0.0685], ["C", 0.3333, 0.3333, 0.0685], ["C", 0.5, 0.6667, 0.0685], ["C", 0.5, 0.1667, 0.0685], ["C", 0.6667, 0.5, 0.0685], ["C", 0.8333, 0.8333, 0.0685], ["C", 0.6667, 1.0, 0.0685], ["C", 0.8333, 0.3333, 0.0685], ["C", 0.0, 0.6667, 0.0685], ["C", 0.0, 0.1667, 0.0685], ["Si", 0.1667, 0.5, 0.1097], ["Si", 0.3333, 0.8333, 0.1097], ["Si", 0.1667, 1.0, 0.1097], ["Si", 0.3333, 0.3333, 0.1097], ["Si", 0.5, 0.6667, 0.1097], ["Si", 0.5, 0.1667, 0.1097], ["Si", 0.6667, 0.5, 0.1097], ["Si", 0.8333, 0.8333, 0.1097], ["Si", 0.6667, 1.0, 0.1097], ["Si", 0.8333, 0.3333, 0.1097], ["Si", 0.0, 0.6667, 0.1097], ["Si", 0.0, 0.1667, 0.1097], ["C", 0.1667, 0.6667, 0.1235], ["C", 0.3333, 0.0, 0.1235], ["C", 0.1667, 0.1667, 0.1235], ["C", 0.3333, 0.5, 0.1235], ["C", 0.5, 0.8333, 0.1235], ["C", 0.5, 0.3333, 0.1235], ["C", 0.6667, 0.6667, 0.1235], ["C", 0.8333, 0.0, 0.1235], ["C", 0.6667, 0.1667, 0.1235], ["C", 0.8333, 0.5, 0.1235], ["C", 0.0, 0.8333, 0.1235], ["C", 0.0, 0.3333, 0.1235], ["Si", 0.1667, 0.6667, 0.1646], ["Si", 0.3333, 0.0, 0.1646], ["Si", 0.1667, 0.1667, 0.1646], ["Si", 0.3333, 0.5, 0.1646], ["Si", 0.5, 0.8333, 0.1646], ["Si", 0.5, 0.3333, 0.1646], ["Si", 0.6667, 0.6667, 0.1646], ["Si", 0.8333, 0.0, 0.1646], ["Si", 0.6667, 0.1667, 0.1646], ["Si", 0.8333, 0.5, 0.1646], ["Si", 0.0, 0.8333, 0.1646], ["Si", 0.0, 0.3333, 0.1646], ["C", 1.0, 0.5, 0.1782], ["C", 0.1667, 0.8333, 0.1782], ["C", 0.0, 0.0, 0.1782], ["C", 0.1667, 0.3333, 0.1782], ["C", 0.3333, 0.6667, 0.1782], ["C", 0.3333, 0.1667, 0.1782], ["C", 0.5, 0.5, 0.1782], ["C", 0.6667, 0.8333, 0.1782], ["C", 0.5, 1.0, 0.1782], ["C", 0.6667, 0.3333, 0.1782], ["C", 0.8333, 0.6667, 0.1782], ["C", 0.8333, 0.1667, 0.1782], ["Si", 1.0, 0.5, 0.2195], ["Si", 0.1667, 0.8333, 0.2195], ["Si", 0.0, 0.0, 0.2195], ["Si", 0.1667, 0.3333, 0.2195], ["Si", 0.3333, 0.6667, 0.2195], ["Si", 0.3333, 0.1667, 0.2195], ["Si", 0.5, 0.5, 0.2195], ["Si", 0.6667, 0.8333, 0.2195], ["Si", 0.5, 1.0, 0.2195], ["Si", 0.6667, 0.3333, 0.2195], ["Si", 0.8333, 0.6667, 0.2195], ["Si", 0.8333, 0.1667, 0.2195], ["C", 0.1667, 0.6667, 0.2332], ["C", 0.3333, 0.0, 0.2332], ["C", 0.1667, 0.1667, 0.2332], ["C", 0.3333, 0.5, 0.2332], ["C", 0.5, 0.8333, 0.2332], ["C", 0.5, 0.3333, 0.2332], ["C", 0.6667, 0.6667, 0.2332], ["C", 0.8333, 0.0, 0.2332], ["C", 0.6667, 0.1667, 0.2332], ["C", 0.8333, 0.5, 0.2332], ["C", 0.0, 0.8333, 0.2332], ["C", 0.0, 0.3333, 0.2332], ["H", 0.1667, 0.6667, 0.2566], ["H", 0.3333, 0.0, 0.2566], ["H", 0.1667, 0.1667, 0.2566], ["H", 0.3333, 0.5, 0.2566], ["H", 0.5, 0.8333, 0.2566], ["H", 0.5, 0.3333, 0.2566], ["H", 0.6667, 0.6667, 0.2566], ["H", 0.8333, 0.0, 0.2566], ["H", 0.6667, 0.1667, 0.2566], ["H", 0.8333, 0.5, 0.2566], ["H", 0.0, 0.8333, 0.2566], ["H", 0.0, 0.3333, 0.2566], ["O", 0.7131, 0.5852, 0.7967], ["O", 0.5973, 0.2121, 0.688], ["O", 0.3953, 0.2816, 0.6989], ["Al", 0.4222, 0.8976, 0.7461], ["Al", 0.7012, 0.3414, 0.8997], ["Al", 0.7938, 0.9766, 0.9345], ["O", 0.7006, 0.3473, 0.7486], ["O", 0.6524, 0.0018, 0.6744], ["Al", 0.9302, 0.1697, 0.7089], ["O", 0.0051, 0.5235, 0.6335], ["O", 0.4014, 0.1744, 0.7887], ["O", 0.4102, 0.7069, 0.8996], ["Al", 0.5315, 0.8561, 0.6962], ["Al", 0.7821, 0.4766, 0.7805], ["O", 0.6887, 0.3154, 0.8023], ["O", 0.3371, 0.6638, 0.9629], ["O", 0.8844, 0.0096, 0.6892], ["Al", 0.0633, 0.351, 0.8335], ["La", 0.6159, 0.847, 0.874], ["O", 0.8676, 0.7102, 0.8621], ["O", 0.453, 0.6492, 0.7757], ["O", 0.9829, 0.7833, 0.9154], ["O", 0.0758, 0.8334, 0.7307], ["O", 0.2869, 0.2636, 0.9079], ["Al", 0.3311, 0.2882, 0.7829], ["O", 0.2691, 0.9989, 0.6833], ["O", 0.984, 0.4771, 0.9635], ["Al", 0.9724, 0.2924, 0.9429], ["Al", 0.6435, 0.1382, 0.6533], ["Al", 0.1762, 0.8221, 0.6999], ["O", 0.5068, 0.5366, 0.6316], ["O", 0.988, 0.0026, 0.634], ["O", 0.7669, 0.5132, 0.6966], ["La", 0.3974, 0.5154, 0.9259], ["O", 0.1402, 0.3404, 0.962], ["O", 0.823, 0.1596, 0.965], ["Al", 0.5211, 0.6969, 0.6462], ["Al", 0.9999, 0.6764, 0.6517], ["Al", 0.7929, 0.6887, 0.8991], ["O", 0.8124, 0.1468, 0.6335], ["O", 0.8781, 0.125, 0.7467], ["O", 0.9802, 0.9684, 0.9639], ["Al", 0.1391, 0.5815, 0.7763], ["La", 0.1452, 0.4713, 0.673], ["Al", 0.3746, 0.5714, 0.8094], ["O", 0.3404, 0.1784, 0.9642], ["O", 0.5734, 0.7264, 0.682], ["O", 0.6707, 0.3057, 0.6334], ["O", 0.8573, 0.6534, 0.9657], ["O", 0.0937, 0.6519, 0.6824], ["O", 0.9266, 0.3912, 0.8414], ["O", 0.7464, 0.9105, 0.7881], ["O", 0.2691, 0.7704, 0.7683], ["Al", 0.1086, 0.1812, 0.8913], ["La", 0.169, 0.9438, 0.7748], ["O", 0.1196, 0.2982, 0.8635], ["O", 0.5988, 0.5916, 0.8862], ["Al", 0.648, 0.7102, 0.7874], ["O", 0.1176, 0.266, 0.708], ["O", 0.3575, 0.8327, 0.7083], ["O", 0.7708, 0.5181, 0.9141], ["O", 0.1516, 0.1682, 0.7708], ["La", 0.3669, 0.8458, 0.9304], ["Al", 0.3651, 0.1744, 0.9273], ["O", 0.6815, 0.8431, 0.6308], ["Al", 0.8316, 0.4836, 0.9479], ["La", 0.8453, 0.7709, 0.7094], ["Al", 0.5594, 0.1927, 0.7717], ["Al", 0.0345, 0.2404, 0.7693], ["O", 0.9728, 0.5752, 0.7838], ["O", 0.2706, 0.9956, 0.9168], ["O", 0.1646, 0.3492, 0.6341], ["O", 0.0122, 0.8291, 0.6735], ["O", 0.3549, 0.6752, 0.634], ["O", 0.5156, 0.0274, 0.9658], ["Al", 0.0041, 0.8253, 0.9518], ["Al", 0.1335, 0.8958, 0.8932], ["O", 0.9699, 0.1542, 0.9185], ["La", 0.5782, 0.4174, 0.664], ["O", 0.5148, 0.5014, 0.964], ["O", 0.1495, 0.8338, 0.6313], ["O", 0.0546, 0.8688, 0.8186], ["O", 0.6676, 0.3282, 0.8629], ["Al", 0.1524, 0.9854, 0.6525], ["O", 0.1591, 0.8277, 0.9655], ["O", 0.6953, 0.0864, 0.8361], ["O", 0.6846, 0.856, 0.9634], ["O", 0.8373, 0.9435, 0.8439], ["O", 0.4182, 0.0682, 0.7389], ["O", 0.1939, 0.5389, 0.8152], ["O", 0.5468, 0.6814, 0.8262], ["O", 0.5469, 0.2131, 0.9187], ["Al", 0.7545, 0.3518, 0.7105], ["O", 0.3561, 0.3988, 0.813], ["O", 0.1138, 0.4224, 0.7612], ["O", 0.6671, 0.6827, 0.7473], ["O", 0.1834, 0.7883, 0.8741], ["O", 0.8828, 0.3023, 0.6996], ["Al", 0.7406, 0.2669, 0.8355], ["O", 0.6882, 0.3299, 0.9664], ["Al", 0.6591, 0.1585, 0.9426], ["Al", 0.8101, 0.0409, 0.8181], ["Al", 0.8131, 0.9974, 0.6537], ["La", 0.0394, 0.6507, 0.84], ["O", 0.3603, 0.5297, 0.7113], ["Al", 0.4149, 0.1294, 0.7032], ["La", 0.5814, 0.4827, 0.843], ["O", 0.8309, 0.6444, 0.6335], ["O", 0.581, 0.8813, 0.7333], ["O", 0.5784, 0.0367, 0.773], ["O", 0.6542, 0.0141, 0.919], ["O", 0.499, 0.014, 0.6317], ["O", 0.0832, 0.0118, 0.8752], ["Al", 0.7047, 0.9928, 0.7593], ["Al", 0.2963, 0.3439, 0.7181], ["O", 0.9662, 0.2076, 0.8062], ["Al", 0.4759, 0.5832, 0.742], ["Al", 0.963, 0.8925, 0.8478], ["O", 0.7773, 0.845, 0.9085], ["O", 0.4007, 0.3937, 0.7515], ["O", 0.8277, 0.318, 0.9225], ["O", 0.2981, 0.1421, 0.6339]]}, "definitions": "The barrier for holes is the channel's valence edge less the insulator's, and that for electrons is the insulator's conduction edge less the channel's. By our own rule, the glass's valence edge passes over one filled level for every 20 anions, which in oxides usually puts it 0.2 to 0.7 eV under the highest, and with nitrogen can put it further. Its conduction edge passes over up to as many empty levels that are spread over fewer than ten atoms.", "run_times": ["r²SCAN and HSE06 on the channel's crystal (8 atoms): 8 s on 16 vCPUs (Intel Xeon).", "melt, quench and vibrations of the glass with PET-MAD, 6 runs (115 atoms): 1,783 to 2,730 s each on 4 vCPUs (AMD EPYC).", "r²SCAN relaxation of the glass in the DFT code, 6 runs (115 atoms): 101 to 402 s each on 16 vCPUs (AMD EPYC, Intel Xeon).", "levels of the glass in the DFT code, once with HSE06 and twice with dielectric-dependent PBE0, 6 runs (115 atoms): 206 to 384 s each on 16 vCPUs (AMD EPYC, Intel Xeon).", "melt and quench of the insulator on the channel with PET-MAD, 10 runs (290 atoms): 1,241 to 2,202 s each on 16 vCPUs (AMD EPYC).", "r²SCAN relaxation of the stack in the DFT code, 10 runs (386 atoms): 205 to 325 s each on 16 vCPUs (AMD EPYC, Intel Xeon)."]}